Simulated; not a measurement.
{"formula": "Mg2In2Sn", "space_group": "C2/c", "property": "optical response and colour of a metal", "method": {"name": "r²SCAN", "program": "dft", "known_error": "In our tests on 21 metals, its reflectance near 633 nm missed the measured one by 4 percentage points in the median, but by 19 to 28 in copper, TiN and AuAl₂, and in an earlier test by 38 in VN."}, "notes": ["The spectrum is that of independent particles, without local fields or spin–orbit coupling. The free electrons' damping isn't calculated, but taken as 0.1 eV. The transitions between bands are smeared by 0.1 eV, and their lifetimes, which would smooth peaks and dips, are left out.", "A reflectance is a flat surface's at normal incidence, and the colour is that of its mirror reflection in daylight. They and ε are means over polarisations. The film is free-standing and has that mean ε, and the sunlight is AM1.5G. The sphere is far smaller than the wavelength, and a value for a range is a mean over photon energy. The dip is the lowest clear local minimum from 390 to 750 nm, and its place is only rough.", "The lowest plasmon is taken as the first energy at which ε₁ rises through zero with an ε₂ under 2, or under 5 if that zero is sharp. The strongest peak of energy loss can lie far higher. Over 8 eV ε₁ often grazes zero, so the plasmon can be many eV wide, and another zero could have counted. Its energy hasn't been tested against measurement."], "structure": {"cell": {"a": 14.506, "b": 5.104, "c": 8.071, "beta": 121.78}, "sites": [["Mg", "8f", 0.0789, 0.1887, 0.1678], ["In", "8f", 0.1822, 0.3101, 0.6099], ["Sn", "4e", 0, 0.6891, 0.25]], "relaxed_in": "r²SCAN", "starting_structure": "a calculated one from the Alexandria database"}, "values": {"unscreened_plasma_energy_of_free_electrons_eV": 6.66, "least_unscreened_plasma_energy_over_polarisations_eV": 6.38, "polarisation_of_plasmon_and_onset": "none, as they are those of the mean ε", "lowest_plasmon_eV": 11.77, "interband_onset_eV": null, "reflectance_percent": {"450 nm": 72, "550 nm": 75, "633 nm": 80, "650 nm": 81}, "permittivity_at_633_nm": {"ε1": -22, "ε2": 15}, "dip_in_reflectance": {"wavelength_nm": 410, "reflectance_percent": 70}, "interband_ε2": {"0.5 eV": 125, "0.75 eV": 74, "1 eV": 55, "1.25 eV": 35, "1.5 eV": 23, "2 eV": 14, "3 eV": 10, "5 eV": 2.2}, "plasmonic_quality_−ε1/ε2_at_633_nm": 1.5, "colour_CIELAB": {"L*": 90, "a*": 2, "b*": 4, "C*": 4}, "sunlight_absorbed_by_an_opaque_piece_percent": 19, "daylight_through_a_10_nm_film_percent": 24, "width_of_hyperbolic_range_eV": 0.0, "absorption_of_a_small_sphere_in_water_um2_per_um3": {"400 to 700 nm": 12, "700 to 1350 nm": 1.9}, "mean_interband_ε2_from_800_to_2500_nm": 57}, "ground_state": {"method": "r²SCAN", "program": "dft", "energy_above_hull_meV_per_atom": 111, "magnetic_order": "none"}, "notes_on_the_results": {"notes": ["The free electrons' plasma energy is 6.66 eV (7.0 nearly perpendicular to the ab plane, 6.6 at 8° from a and 6.4 along b). With the transitions between bands, the lowest plasmon lies at 11.77 eV, where the mean ε₁ rises through zero and ε₂, with the free electrons' part, is 0.15.", "The mean ε₂ of the transitions between bands is already over 1 at 0.3 eV, the lowest energy that is looked at, so no onset is given. A clear window, in which it stays under 1 just above the plasmon, is looked for only where the plasmon lies under 5 eV.", "The absorption of a small sphere of it in water has no strong, clear peak between 0.5 and 5 eV, but rises to 128 μm² per μm³ by 5 eV. The sphere's plasmon needs ε₁ near −3.5 and a small ε₂."]}, "run_times": {"this_property": ["r²SCAN single point with independent-particle optics (10 atoms, 270 k-points, 133 bands, k·p interpolation between the k-points): 3.2 min on 16 vCPUs (Intel Xeon)."]}}